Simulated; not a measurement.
{"formula": "Zr4SiAs", "space_group": "P4/mcc", "property": "orbital make-up of the electronic states", "method": {"name": "r²SCAN, with Löwdin's projections of the states", "program": "our DFT code", "known_error": "In our tests on 61 crystals, our DFT code and VASP agreed within 0.05 eV on a centre and 1 point on a share nine times in ten, but another choice of orbitals often changes a share by 10 to 60% of itself, and typically moves a centre by 0.1 eV, or by 0.3 for an early metal's d and 0.7 for a metal's p."}, "notes": ["Our DFT code projects the states on free atoms' orbitals, made orthogonal by Löwdin's method, and our own script averages over energy, so counts and shares are approximate.", "A shell's centre is the mean energy of the middle 80% of its filled states, over all its element's atoms, and its marks are the means around their 10% and 90% points. Its count includes its share of the bonds, so a formally empty shell has one too.", "Energies are from the Fermi level, and states are counted down to −17 eV. A shell may have gaps between its marks, so its centre is a mean and needn't be a level. Weight in a distant band can pull a mark far out, and the centre too.", "Densities of states are of both spins, and are converged to about 5%, except beside narrow peaks and in dips. Those at the Fermi level are averaged over about 0.1 eV, so beside a steep edge they take in its tail.", "The rest of the states lies in shells that aren't named, such as most elements' outer s, or in no orbital, as between the atoms. Most metals' empty p shells aren't projected on, so their neighbours' counts and shares take in part of that weight."], "values": {"filled_shells": {"Zr 4d": {"electrons_per_atom": 3.1, "centre_eV": -1.76, "lower_mark_eV": -5.0, "upper_mark_eV": -0.6}, "Si 3p": {"electrons_per_atom": 3.0, "centre_eV": -3.12, "lower_mark_eV": -6.0, "upper_mark_eV": -1.4}, "As 4s": {"electrons_per_atom": 1.5, "centre_eV": -12.13, "lower_mark_eV": -13.7, "upper_mark_eV": -7.6}, "As 4p": {"electrons_per_atom": 3.6, "centre_eV": -4.33, "lower_mark_eV": -6.7, "upper_mark_eV": -2.2}}, "states_at_the_fermi_level_per_eV_per_atom": 0.33, "mean_states_per_eV_per_atom_in_ranges_from_the_fermi_level": {"−1.5 to 0 eV": 0.9, "−0.3 to 0 eV": 0.31, "0 to 0.3 eV": 0.46, "0 to 1.5 eV": 0.65}, "shares_at_the_fermi_level_percent": {"Zr 4d": 82, "As 4p": 4, "Si 3p": 3, "the rest": 10}, "states_at_the_fermi_level_per_eV_per_atom_of_its_element": {"Zr 4d": 0.41, "Si 3p": 0.065, "As 4s": 0.007, "As 4p": 0.073}}, "structure": {"cell": {"a": 6.591, "c": 5.408}, "sites": [["Zr", "8m", 0.1554, 0.3394, 0], ["Si", "2a", 0, 0, 0.25], ["As", "2c", 0.5, 0.5, 0.25]], "relaxed_in": "r²SCAN", "starting_structure": "a calculated one from the Alexandria database"}, "ground_state": {"method": "r²SCAN", "program": "our DFT code", "energy_above_hull_meV_per_atom": 16, "magnetic_order": "none"}, "notes_on_the_results": {"notes": ["Within 1.5 eV of the Fermi level the density of states, per eV and atom and averaged over about 0.1 eV, is highest (1.50) at −1.10 eV. It stays above half of that from −1.78 to −0.63 eV, which reaches beyond those 1.5 eV. Within 1.5 eV of the Fermi level it is lowest (0.28) at −0.10 eV."]}, "run_times": {"this_property": ["Our DFT code, r²SCAN single point with density of states (12 atoms, 252 k-points, 1,200-point k-mesh for the density of states): 24 s on 16 vCPUs (AMD EPYC)."]}}